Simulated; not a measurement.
{"series": "on several surfaces: SnBr₄ binds at X–H and loses Br as HBr", "what_changes": "the surface", "about": "These values are gathered from the members' own records, and the series may have further members that aren't given here. A pair of members is compared in the methods that have both. The methods disagree on it if two put it in opposite orders, each by more than any stated margin, and it's otherwise too close to tell if one is within that margin. Signs are counted likewise. A percentage is null where the mean size is within the margin. Agreement between methods doesn't show that they're right.", "quantities": [{"quantity": "the barrier from the lowest earlier minimum on the surface to the saddle, in eV"}, {"quantity": "the largest rise on the whole way from the reactants to the products, any desorption included, in eV", "methods_and_checks": ["Plane-wave PAW DFT on slabs in the DFT code, with no zero-point terms. A learned potential proposed the structures, r²SCAN+rVV10 converged them, and any other method is a single point on those. This sort of step missed our check against measurements. Against 4 measured apparent activation energies, of silanes with silica's OH and of water with Al–CH₃, with zero-point terms added, r²SCAN+rVV10 was off by 0.27 eV on average (31% of their mean size), and too low in 2. On the same structures the error was 0.26 eV (30%) in HSE06-D3(BJ), 0.28 eV (33%) in rev-vdW-DF2, 0.48 eV (56%) in RPBE. Of 5 differences over 0.3 eV between those cases, r²SCAN+rVV10 had the right sign in 3, and was off by 0.45 eV (55%) on average. One reference was measured in supercritical CO₂, and one is our slope through two measured rates. No barrier of a metal precursor, or on a nitride, was checked. As a rough test of energies, one molecule's ligand exchanges in r²SCAN+rVV10 released this share of a whole cycle's measured heat, which includes the film's condensation: 72% for Al₂O₃. RPBE has no dispersion term, so can put a state that dispersion binds, as it does a large adsorbed molecule, far too high. The methods' agreement is therefore also counted without it."], "members": [{"member": "hydroxylated bixbyite In₂O₃(111), with 3.4 bridging OH per nm²", "note": "Its own record lists a doubt. Its barrier is out of a deeper well, in which a ligand has passed to the surface.", "r²SCAN+rVV10": 2.29, "HSE06-D3(BJ)": 2.37, "rev-vdW-DF2": 2.04, "RPBE": 1.52, "ωB97M-V": 2.34}, {"member": "hydroxylated rutile SnO₂(110), with 4.7 terminal OH and 4.7 bridging OH per nm²", "note": "Its own record lists a doubt.", "r²SCAN+rVV10": 1.34, "HSE06-D3(BJ)": 1.33, "rev-vdW-DF2": 1.1, "RPBE": 1.99}, {"member": "hydroxylated wurtzite ZnO(0001), with 5.6 bridging OH per nm²", "note": "Only a later part of the step has a saddle."}, {"member": "hydroxylated β-Ga₂O₃(010), with 5.8 terminal OH and 5.8 bridging OH per nm²", "note": "Its own record lists a doubt. Its largest rise ends at a product far above its lowest.", "r²SCAN+rVV10": 1.63, "HSE06-D3(BJ)": 1.66, "rev-vdW-DF2": 1.43, "RPBE": 1.3, "ωB97M-V": 1.56}], "agreement": {"margin": 0.03, "all methods but RPBE": {"on_each_member's_sign": {"agree": 3, "disagree": 0}, "on_each_pair's_order": {"agree": 3, "disagree": 0}}, "all methods": {"on_each_member's_sign": {"agree": 3, "disagree": 0}, "on_each_pair's_order": {"agree": 1, "disagree": 2}}, "HSE06-D3(BJ) against r²SCAN+rVV10": {"on_each_member's_sign": {"agree": 3, "disagree": 0}, "on_each_pair's_order": {"agree": 3, "disagree": 0}, "mean_difference": 0.0333, "mean_absolute_difference_as_percent_of_the_mean_size": 2.3, "mean_absolute_difference_in_changes_between_members_as_percent_of_their_mean_size": 9.5}, "rev-vdW-DF2 against r²SCAN+rVV10": {"on_each_member's_sign": {"agree": 3, "disagree": 0}, "on_each_pair's_order": {"agree": 3, "disagree": 0}, "mean_difference": -0.23, "mean_absolute_difference_as_percent_of_the_mean_size": 13.1, "mean_absolute_difference_in_changes_between_members_as_percent_of_their_mean_size": 5.3}, "ωB97M-V against r²SCAN+rVV10": {"on_each_member's_sign": {"agree": 2, "disagree": 0}, "on_each_pair's_order": {"agree": 1, "disagree": 0}, "mean_difference": -0.01, "mean_absolute_difference_as_percent_of_the_mean_size": 3.1, "mean_absolute_difference_in_changes_between_members_as_percent_of_their_mean_size": 18.2}, "RPBE against r²SCAN+rVV10": {"on_each_member's_sign": {"agree": 3, "disagree": 0}, "on_each_pair's_order": {"agree": 1, "disagree": 2}, "mean_difference": -0.15, "mean_absolute_difference_as_percent_of_the_mean_size": 33.3, "mean_absolute_difference_in_changes_between_members_as_percent_of_their_mean_size": 149.5}}}, {"quantity": "the saddle's energy from the gas, in eV"}, {"quantity": "the adsorption energy, in eV", "methods_and_checks": ["Plane-wave PAW DFT on slabs in the DFT code, with no zero-point terms. A learned potential proposed the structures, r²SCAN+rVV10 converged them, and any other method is a single point on those. This sort of step missed our check against measurements. Against 4 measured apparent activation energies, of silanes with silica's OH and of water with Al–CH₃, with zero-point terms added, r²SCAN+rVV10 was off by 0.27 eV on average (31% of their mean size), and too low in 2. On the same structures the error was 0.26 eV (30%) in HSE06-D3(BJ), 0.28 eV (33%) in rev-vdW-DF2, 0.48 eV (56%) in RPBE. Of 5 differences over 0.3 eV between those cases, r²SCAN+rVV10 had the right sign in 3, and was off by 0.45 eV (55%) on average. One reference was measured in supercritical CO₂, and one is our slope through two measured rates. No barrier of a metal precursor, or on a nitride, was checked. As a rough test of energies, one molecule's ligand exchanges in r²SCAN+rVV10 released this share of a whole cycle's measured heat, which includes the film's condensation: 72% for Al₂O₃. RPBE has no dispersion term, so can put a state that dispersion binds, as it does a large adsorbed molecule, far too high. The methods' agreement is therefore also counted without it."], "members": [{"member": "hydroxylated bixbyite In₂O₃(111), with 3.4 bridging OH per nm²", "note": "Its own record lists a doubt. In its adsorbed state a bond of the surface's own has already changed. Its barrier is out of a deeper well, in which a ligand has passed to the surface.", "r²SCAN+rVV10": -1.84, "HSE06-D3(BJ)": -2.06, "rev-vdW-DF2": -1.36, "RPBE": 0.06, "ωB97M-V": -1.81}, {"member": "hydroxylated rutile SnO₂(110), with 4.7 terminal OH and 4.7 bridging OH per nm²", "note": "Its own record lists a doubt.", "r²SCAN+rVV10": -0.8, "HSE06-D3(BJ)": -0.96, "rev-vdW-DF2": -0.37, "RPBE": 0.86}, {"member": "hydroxylated wurtzite ZnO(0001), with 5.6 bridging OH per nm²", "note": "Its own record lists a doubt. Its path starts with one bond already parted, for which no saddle was located. Its largest rise ends at a product far above its lowest.", "r²SCAN+rVV10": -2.98, "HSE06-D3(BJ)": -3.18, "rev-vdW-DF2": -2.47, "RPBE": -1.14, "ωB97M-V": -2.94}, {"member": "hydroxylated β-Ga₂O₃(010), with 5.8 terminal OH and 5.8 bridging OH per nm²", "note": "Its own record lists a doubt. Its largest rise ends at a product far above its lowest.", "r²SCAN+rVV10": -1.71, "HSE06-D3(BJ)": -1.77, "rev-vdW-DF2": -1.28, "RPBE": 0.11, "ωB97M-V": -1.63}], "agreement": {"margin": 0.03, "all methods but RPBE": {"on_each_member's_sign": {"agree": 4, "disagree": 0}, "on_each_pair's_order": {"agree": 6, "disagree": 0}}, "all methods": {"on_each_member's_sign": {"agree": 1, "disagree": 3}, "on_each_pair's_order": {"agree": 6, "disagree": 0}}, "HSE06-D3(BJ) against r²SCAN+rVV10": {"on_each_member's_sign": {"agree": 4, "disagree": 0}, "on_each_pair's_order": {"agree": 6, "disagree": 0}, "mean_difference": -0.16, "mean_absolute_difference_as_percent_of_the_mean_size": 8.7, "mean_absolute_difference_in_changes_between_members_as_percent_of_their_mean_size": 7.8}, "rev-vdW-DF2 against r²SCAN+rVV10": {"on_each_member's_sign": {"agree": 4, "disagree": 0}, "on_each_pair's_order": {"agree": 6, "disagree": 0}, "mean_difference": 0.462, "mean_absolute_difference_as_percent_of_the_mean_size": 25.2, "mean_absolute_difference_in_changes_between_members_as_percent_of_their_mean_size": 4.3}, "ωB97M-V against r²SCAN+rVV10": {"on_each_member's_sign": {"agree": 3, "disagree": 0}, "on_each_pair's_order": {"agree": 3, "disagree": 0}, "mean_difference": 0.05, "mean_absolute_difference_as_percent_of_the_mean_size": 2.3, "mean_absolute_difference_in_changes_between_members_as_percent_of_their_mean_size": 3.9}, "RPBE against r²SCAN+rVV10": {"on_each_member's_sign": {"agree": 1, "disagree": 3}, "on_each_pair's_order": {"agree": 6, "disagree": 0}, "mean_difference": 1.81, "mean_absolute_difference_as_percent_of_the_mean_size": 98.5, "mean_absolute_difference_in_changes_between_members_as_percent_of_their_mean_size": 11.1}}}, {"quantity": "the reaction energy, in eV", "methods_and_checks": ["Plane-wave PAW DFT on slabs in the DFT code, with no zero-point terms. A learned potential proposed the structures, r²SCAN+rVV10 converged them, and any other method is a single point on those. This sort of step missed our check against measurements. Against 4 measured apparent activation energies, of silanes with silica's OH and of water with Al–CH₃, with zero-point terms added, r²SCAN+rVV10 was off by 0.27 eV on average (31% of their mean size), and too low in 2. On the same structures the error was 0.26 eV (30%) in HSE06-D3(BJ), 0.28 eV (33%) in rev-vdW-DF2, 0.48 eV (56%) in RPBE. Of 5 differences over 0.3 eV between those cases, r²SCAN+rVV10 had the right sign in 3, and was off by 0.45 eV (55%) on average. One reference was measured in supercritical CO₂, and one is our slope through two measured rates. No barrier of a metal precursor, or on a nitride, was checked. As a rough test of energies, one molecule's ligand exchanges in r²SCAN+rVV10 released this share of a whole cycle's measured heat, which includes the film's condensation: 72% for Al₂O₃. RPBE has no dispersion term, so can put a state that dispersion binds, as it does a large adsorbed molecule, far too high. The methods' agreement is therefore also counted without it."], "members": [{"member": "hydroxylated bixbyite In₂O₃(111), with 3.4 bridging OH per nm²", "note": "Its own record lists a doubt. Its barrier is out of a deeper well, in which a ligand has passed to the surface.", "r²SCAN+rVV10": -0.43, "HSE06-D3(BJ)": -0.64, "rev-vdW-DF2": -0.22, "RPBE": 0.58, "ωB97M-V": -0.4}, {"member": "hydroxylated rutile SnO₂(110), with 4.7 terminal OH and 4.7 bridging OH per nm²", "note": "Its own record lists a doubt.", "r²SCAN+rVV10": 0.17, "HSE06-D3(BJ)": 0.04, "rev-vdW-DF2": 0.37, "RPBE": 1.1}, {"member": "hydroxylated wurtzite ZnO(0001), with 5.6 bridging OH per nm²", "note": "Its own record lists a doubt. Its largest rise ends at a product far above its lowest.", "r²SCAN+rVV10": -1.5, "HSE06-D3(BJ)": -1.75, "rev-vdW-DF2": -1.26, "RPBE": -0.4, "ωB97M-V": -1.37}, {"member": "hydroxylated β-Ga₂O₃(010), with 5.8 terminal OH and 5.8 bridging OH per nm²", "note": "Its own record lists a doubt. Its largest rise ends at a product far above its lowest.", "r²SCAN+rVV10": -0.95, "HSE06-D3(BJ)": -0.96, "rev-vdW-DF2": -0.53, "RPBE": 0.73, "ωB97M-V": -1.01}], "agreement": {"margin": 0.03, "all methods but RPBE": {"on_each_member's_sign": {"agree": 4, "disagree": 0}, "on_each_pair's_order": {"agree": 6, "disagree": 0}}, "all methods": {"on_each_member's_sign": {"agree": 2, "disagree": 2}, "on_each_pair's_order": {"agree": 5, "disagree": 1}}, "HSE06-D3(BJ) against r²SCAN+rVV10": {"on_each_member's_sign": {"agree": 4, "disagree": 0}, "on_each_pair's_order": {"agree": 6, "disagree": 0}, "mean_difference": -0.15, "mean_absolute_difference_as_percent_of_the_mean_size": 19.7, "mean_absolute_difference_in_changes_between_members_as_percent_of_their_mean_size": 14.5}, "rev-vdW-DF2 against r²SCAN+rVV10": {"on_each_member's_sign": {"agree": 4, "disagree": 0}, "on_each_pair's_order": {"agree": 6, "disagree": 0}, "mean_difference": 0.267, "mean_absolute_difference_as_percent_of_the_mean_size": 35.1, "mean_absolute_difference_in_changes_between_members_as_percent_of_their_mean_size": 12.5}, "ωB97M-V against r²SCAN+rVV10": {"on_each_member's_sign": {"agree": 3, "disagree": 0}, "on_each_pair's_order": {"agree": 3, "disagree": 0}, "mean_difference": 0.0333, "mean_absolute_difference_as_percent_of_the_mean_size": 7.6, "mean_absolute_difference_in_changes_between_members_as_percent_of_their_mean_size": 17.8}, "RPBE against r²SCAN+rVV10": {"on_each_member's_sign": {"agree": 2, "disagree": 2}, "on_each_pair's_order": {"agree": 5, "disagree": 1}, "mean_difference": 1.18, "mean_absolute_difference_as_percent_of_the_mean_size": 154.8, "mean_absolute_difference_in_changes_between_members_as_percent_of_their_mean_size": 42.3}}}]}